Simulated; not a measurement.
{"formula": "CaSi2O5", "space_group": "P-1", "property": "point defect", "of": {"defect": "Ca vacancy", "site": ["Ca", "2i", 0.318, 0.9587, 0.3202]}, "method": {"name": "r²SCAN supercell at one k-point, searched from several starting structures in PBEsol, corrected for its size, and set against HSE06's band edges", "program": "VASP 6.6.1, with our DFT code for the band edges and the permittivity, and pydefect 0.10.1 for the correction"}, "notes": ["The remaining notes are on the crystal's structure and ground state.", "The measured crystal that matches it was made under high pressure, and may be only metastable at normal pressure.", "The gap in r²SCAN is typically 20 to 30% too narrow, by our tests."], "caution": "Some of these results are doubtful; see the notes after them.", "structure": {"cell": {"a": 6.52, "b": 7.243, "c": 7.55, "alpha": 69.52, "beta": 81.62, "gamma": 84.79}, "sites": [["Ca", "2i", 0.113, 0.5291, 0.2134], ["Ca", "2i", 0.318, 0.9587, 0.3202], ["Si", "1a", 0, 0, 0], ["Si", "1h", 0.5, 0.5, 0.5], ["Si", "2i", 0.1581, 0.1841, 0.5785], ["Si", "2i", 0.3, 0.7468, 0.778], ["Si", "2i", 0.3739, 0.3015, 0.93], ["O", "2i", 0.025, 0.8477, 0.2417], ["O", "2i", 0.0696, 0.199, 0.387], ["O", "2i", 0.1204, 0.8054, 0.9339], ["O", "2i", 0.2167, 0.496, 0.9002], ["O", "2i", 0.2496, 0.3998, 0.5386], ["O", "2i", 0.2537, 0.1002, 0.9853], ["O", "2i", 0.3263, 0.9985, 0.6338], ["O", "2i", 0.3846, 0.6893, 0.5809], ["O", "2i", 0.4499, 0.6573, 0.2554], ["O", "2i", 0.4779, 0.2761, 0.1231]], "relaxed_in": "r²SCAN", "starting_structure": "a measured one from the Crystallography Open Database"}, "values": {"host_band_gap_eV": 6.94, "stable_charges": null, "transition_levels": [{"charges": "+2/0", "above_valence_band_eV": null, "below_conduction_band_eV": null}, {"charges": "0/-1", "above_valence_band_eV": null, "below_conduction_band_eV": null}, {"charges": "-1/-2", "above_valence_band_eV": 1.69, "below_conduction_band_eV": 5.24}], "formation_energy_with_fermi_level_at_valence_band_top_eV": {"+2": 4.34, "0": null, "-1": 5.49, "-2": 7.19}, "formation_energy_with_fermi_level_in_mid_gap_eV": 0.25, "growth_for_these_energies": {"favours_the_defect": "most", "chemical_potentials_from_elements_at_0_K_eV": {"Ca": -6.22}, "in_equilibrium_with": ["the phases into which the crystal would decompose, in its place", "O₂ gas at 1000 K and 1 bar", "solid SiO₂ from the Materials Project", "solid CaSiO₃ from the Materials Project"]}, "opposite_growth": {"chemical_potentials_from_elements_at_0_K_eV": {"Ca": -2.79}, "in_equilibrium_with": ["the phases into which the crystal would decompose, in its place", "elemental Si", "solid SiO₂ from the Materials Project", "solid CaSiO₃ from the Materials Project"], "adds_to_formation_energy_eV": 3.43}, "unpaired_electrons": {"+2": 2, "0": null, "-1": 1, "-2": 0}, "capture_of_a_carrier": {"charge_before": -1, "captures": "electron", "zero_phonon_line_eV": 5.24, "relaxation_energy_eV": null, "mean_phonon_energy_meV": null, "huang_rhys_factor": null, "classical_barrier_to_nonradiative_capture_eV": null, "emission_peak_if_radiative_eV": null, "emission_width_at_300_K_eV": null}}, "ground_state": {"method": "r²SCAN", "program": "our DFT code", "energy_above_hull_meV_per_atom": 62, "magnetic_order": "none"}, "notes_on_the_results": {"notes": ["Charges from +2 to −2 were calculated, in a supercell of 128 atoms whose images lie 10.4 Å apart. There, at one mean-value k-point, away from Γ, VASP relaxed 59 defect structures with PBEsol, and then, with r²SCAN, the best at each charge that the defect held. A relaxation stops, often at its first step in the second functional, once it is predicted to gain under 4 meV more in the first or 8 meV in the second, and that gain is counted. One that runs out of steps may have up to 50 meV left. The size correction (after Kumagai and Oba) uses a static permittivity of 8.5 to 10.2 by axis. Of two sites it is on the one that is lowest at a charge of −2, by 0.10 eV in PBEsol. Its other charges were started only there, and on another site its levels may differ.", "Aligned by the mean electrostatic potential, HSE06's valence-band top lies 0.86 eV below r²SCAN's, and its conduction-band bottom 0.22 eV above r²SCAN's, whose gap is 5.85 eV with the supercell's settings. Unless it is said below, a deep level stays put while those edges move, so its depth changes by that edge's shift.", "At a charge of −2, its 8 nearest O (at first 2.30 to 2.49 Å away) move by up to 0.3 Å outwards. At a charge of −1, with one unpaired electron and 68% of the atoms' spin on one O, its 8 nearest O (at first 2.30 to 2.49 Å away) move by up to 0.3 Å outwards and 0.1 Å inwards. At a charge of 0, one O atom nearby moves 1.1 Å, and then has 1 O at 1.51 Å and 1 Si at 1.65 Å. At a charge of +2, with two unpaired electrons and 69% of the atoms' spin on two O, its 8 nearest O (at first 2.30 to 2.49 Å away) move by up to 0.6 Å outwards and 0.6 Å inwards, and two O have formed a bond of 1.38 Å.", "These energies put the crystal 62 meV per atom above its competing phases of other formulas, so it is taken as level with them, which narrows the chemical potentials' range or fixes them.", "At a charge of −1 the defect can capture an electron from the conduction-band bottom, which frees 5.24 eV. The energy that the atoms then give to phonons is too sensitive to the small forces that were left on the initial structure, so it isn't given, and nor is what follows from it. Any error in HSE06's gap passes into these energies. The electron is taken from its band's edge, though by this method it first traps itself in this crystal, by 0.50 eV, which would lower the zero-phonon line by as much.", "At a charge of +2 and +1 at least one starting structure didn't settle, or rearranged the whole cell, and is left out. At a charge of 0 or above, the vacancy's holes can bond the anions around it in many ways. So further starting structures brought those anions together, or moved one towards the empty site. The most promising new structures, if any, were also relaxed in r²SCAN, and count where it finds them clearly lower. A still lower one isn't ruled out.", "This method gives each carrier all of its band edge's move from r²SCAN to HSE06, or none of it, though a carrier may really take a part. Carriers that several atoms near the defect share are given none, which may leave the calculated state too low at a charge of +2 and −1. Carriers in a wide orbital are given all of it, which raises the calculated state by 0.9 eV at a charge of +1, and may be too much. So the energy at a charge of +1 turns on that, and isn't settled. That leaves the list of stable charges and the levels (+2/0) and (0/−1) unsettled.", "A separate search, for the crystal's neutral vacancies, which our DFT code relaxed from a learned potential's guesses, found this defect lower at a charge of 0, though perhaps on another site. So a stable charge or a level may be missing or wrong here.", "These numbers aren't settled, and are only for information. With the Fermi level at the valence-band top, the formation energy came out at 4.87 eV at a charge of +1.", "O₂ is taken as no richer than at 1000 K and 1 bar, and all else is at 0 K. With the Fermi level near enough to the conduction-band bottom its energy is below zero, so it would form until it had pushed the Fermi level back. No growth is in equilibrium with so unstable a crystal. Its own atoms' chemical potentials are on average 0.06 eV higher than those that are used, and one element's may be many times that, which would shift the formation energies, but not the levels.", "By this method, the last hole at a charge of +2 is bound hardly more deeply, if at all, than one that traps itself in the perfect crystal, which gains 0.84 eV with its self-interaction avoided. So it may belong or pass to the host, and that charge may not be stable. Each charge's spin was chosen at a k-point that splits degenerate levels, and in PBEsol unless another came close there, so a higher one may be the true one. Only the nearest neighbours are listed, so longer bonds may be left out. HSE06 often makes so wide a gap too narrow, by a few tenths of an eV or, in the widest, by over 2 eV, so levels may lie further from one edge or both than is given, and one just inside the true gap may be missed. The edges' error also passes into the formation energies of charged states, and of those with a shallow or localised carrier.", "Another form of this crystal is 1 meV per atom lower, so this one may be unstable to a distortion that this supercell can't hold.", "At some charges this defect may have a lower structure than the one that is described here, on this site or another. So the values that this is likeliest to change aren't given, and the others are for the structures that were found."], "on_the_method": {"known_error": "This sort of defect wasn't checked systematically, but donors' levels deeper than 0.1 eV were 0.4 eV from measured ones on average, and anion vacancies' 0.6 eV; formation energies were 0.5 eV off for Schottky and Frenkel pairs, nearly all in halides, and a like calculation of neutral oxygen vacancies was 0.8 eV off."}}, "run_times": {"this_property": ["Our DFT code, r²SCAN single point (32 atoms, 36 k-points): 7 s on 16 vCPUs (AMD EPYC).", "Our DFT code, HSE06 single point with band energies (32 atoms, 18 k-points, bands at 2 k-points): 1.8 min on 16 vCPUs (AMD EPYC).", "Our DFT code, r²SCAN single point with band energies (32 atoms, 60 k-points, bands at 4 k-points): 11 s on 16 vCPUs (AMD EPYC).", "Our DFT code, r²SCAN DFPT Γ-point phonons, permittivity and Born charges with their ground state (32 atoms, 36 k-points, further k-points of its own for the field's response): 86 s on 16 vCPUs (AMD EPYC).", "pydefect, finite-size charge corrections, 40 runs: 2 to 3 s each on 4 vCPUs, summing to 92 s.", "Its runs, timed or not, include those on the perfect crystal, and any on an element, but not those behind its hull of competing phases."]}}